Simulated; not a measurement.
{"formula": "SrZrO3", "space_group": "Pnma", "property": "phonon spectrum", "method": {"name": "harmonic phonons by finite displacements in r²SCAN", "program": "The DFT code for the forces and phonopy 4.13 for the interpolation, with our own scripts for the force constants and sums", "known_error": "In our tests of r²SCAN on insulators without moments, the highest optical frequency at Γ, without any longitudinal shift, was typically 1.3% from the measured one (91 crystals) and the entropy at 298 K 1.2% (62), with nine in ten within about 6 and 4%, but one soft polar mode was 30% too low."}, "notes": ["The force constants are from frozen waves at 8 distinct wavevectors, on a superlattice that is at least 11 Å across.", "The LO–TO splitting is from Born charges and ε∞ found by perturbation theory with r²SCAN.", "The sums over the modes are given whether or not the crystal survives to each temperature, and leave out anharmonicity and thermal expansion.", "An instability between the calculated wavevectors could be missed, as could a weak one to a uniform strain.", "The Debye temperature is that of a Debye spectrum with the same mean frequency, and can lie far from the usual one, which rests on the sound waves.", "The dispersion's lines are in the reciprocal axes of the conventional cell, and run from Γ up to the wave that doubles the primitive cell. A point with * is interpolated, which is least sure for the lowest branches, and can make a real mode imaginary. At ζ = 0 the longitudinal modes have their shift for that direction.", "Wavevectors q are in the reciprocal axes of the conventional cell.", "The remaining notes are on the crystal's structure and ground state.", "The gap in r²SCAN is typically 20 to 30% too narrow, by our tests."], "structure": {"cell": {"a": 5.839, "b": 8.209, "c": 5.794}, "sites": [["Sr", "4c", 0.0303, 0.25, 0.4933], ["Zr", "4a", 0, 0, 0], ["O", "4c", 0.4814, 0.25, 0.5744], ["O", "8d", 0.2147, 0.5393, 0.7145]], "relaxed_in": "r²SCAN", "starting_structure": "a measured one from the Crystallography Open Database"}, "values": {"has_imaginary_modes": false, "highest_frequency_cm-1": 787, "optical_frequencies_at_gamma_cm-1": [95, 97, 97, 104, 109, 115, 119, 128, 130, 135, 136, 141, 143, 146, 147, 152, 158, 174, 195, 202, 204, 209, 212, 212, 238, 246, 249, 255, 261, 269, 283, 289, 316, 317, 318, 323, 325, 325, 367, 386, 388, 402, 410, 438, 464, 464, 474, 489, 489, 496, 506, 539, 541, 546, 719, 760, 787], "frequencies_at_zone_boundary_cm-1": {"q = (0, 1/2, 0)": [71, 71, 72, 72, 99, 99, 107, 107, 121, 121, 123, 123, 132, 132, 148, 148, 164, 164, 174, 174, 178, 178, 201, 201, 235, 235, 235, 235, 236, 236, 265, 265, 272, 272, 302, 302, 314, 314, 324, 324, 377, 377, 397, 397, 422, 422, 437, 437, 482, 482, 498, 498, 515, 515, 543, 543, 715, 715, 775, 775], "q = (1/2, 0, 1/2)": [72, 72, 86, 86, 96, 96, 110, 110, 111, 111, 125, 125, 137, 137, 146, 146, 146, 146, 186, 186, 196, 196, 198, 198, 224, 224, 246, 246, 258, 258, 266, 266, 281, 281, 304, 304, 329, 329, 329, 329, 373, 373, 374, 374, 439, 439, 461, 461, 462, 462, 485, 485, 487, 487, 545, 545, 719, 719, 760, 760], "q = (0, 0, 1/2)": [79, 79, 89, 89, 96, 96, 104, 104, 107, 107, 130, 130, 132, 132, 149, 149, 171, 171, 183, 183, 196, 196, 202, 202, 219, 219, 244, 244, 255, 255, 271, 271, 292, 292, 301, 301, 321, 321, 329, 329, 359, 359, 364, 364, 444, 444, 453, 453, 483, 483, 508, 508, 518, 518, 530, 530, 733, 733, 762, 762], "q = (0, 1/2, 1/2)": [79, 79, 88, 88, 90, 90, 101, 101, 105, 105, 115, 115, 140, 140, 164, 164, 173, 173, 191, 191, 199, 199, 222, 222, 225, 225, 227, 227, 268, 268, 270, 270, 289, 289, 294, 294, 327, 327, 330, 330, 355, 355, 363, 363, 443, 443, 445, 445, 510, 510, 513, 513, 517, 517, 520, 520, 749, 749, 751, 751], "q = (1/2, 1/2, 0)": [82, 82, 82, 82, 95, 95, 95, 95, 114, 114, 114, 114, 162, 162, 162, 162, 184, 184, 184, 184, 217, 217, 217, 217, 239, 239, 239, 239, 261, 261, 261, 261, 284, 284, 284, 284, 341, 341, 341, 341, 362, 362, 362, 362, 428, 428, 428, 428, 515, 515, 515, 515, 520, 520, 520, 520, 750, 750, 750, 750], "q = (1/2, 0, 0)": [89, 89, 92, 92, 95, 95, 100, 100, 105, 105, 126, 126, 139, 139, 171, 171, 174, 174, 181, 181, 186, 186, 224, 224, 236, 236, 237, 237, 271, 271, 272, 272, 287, 287, 297, 297, 297, 297, 340, 340, 363, 363, 381, 381, 421, 421, 441, 441, 483, 483, 514, 514, 526, 526, 527, 527, 733, 733, 761, 761], "q = (1/2, 1/2, 1/2)": [91, 91, 91, 91, 98, 98, 98, 98, 112, 112, 112, 112, 142, 142, 142, 142, 180, 180, 180, 180, 197, 197, 197, 197, 243, 243, 243, 243, 266, 266, 266, 266, 310, 310, 310, 310, 323, 323, 323, 323, 357, 357, 357, 357, 450, 450, 450, 450, 477, 477, 477, 477, 527, 527, 527, 527, 743, 743, 743, 743]}, "dispersion_cm-1": {"(ζ, 0, 0)": {"ζ = 0": [0, 0, 0, 95, 97, 97, 108, 109, 115, 119, 128, 130, 135, 136, 143, 146, 147, 152, 157, 158, 174, 201, 202, 204, 209, 212, 234, 238, 246, 255, 261, 267, 283, 289, 316, 317, 318, 323, 325, 325, 367, 385, 388, 389, 402, 410, 438, 464, 465, 474, 489, 496, 506, 539, 541, 546, 706, 719, 760, 787], "ζ = 1/4*": [55, 56, 84, 90, 101, 103, 103, 111, 112, 113, 117, 130, 136, 136, 149, 154, 157, 159, 167, 178, 186, 200, 202, 212, 219, 230, 243, 250, 251, 262, 269, 274, 277, 287, 296, 305, 307, 325, 325, 342, 354, 371, 393, 400, 402, 407, 441, 456, 471, 491, 495, 496, 511, 533, 540, 541, 714, 730, 752, 783], "ζ = 1/2": [89, 89, 92, 92, 95, 95, 100, 100, 105, 105, 126, 126, 139, 139, 171, 171, 174, 174, 181, 181, 186, 186, 224, 224, 236, 236, 237, 237, 271, 271, 272, 272, 287, 287, 297, 297, 297, 297, 340, 340, 363, 363, 381, 381, 421, 421, 441, 441, 483, 483, 514, 514, 526, 526, 527, 527, 733, 733, 761, 761]}, "(0, ζ, 0)": {"ζ = 0": [0, 0, 0, 95, 97, 97, 104, 109, 119, 124, 128, 130, 135, 141, 143, 146, 147, 147, 152, 158, 174, 195, 202, 204, 211, 212, 234, 246, 249, 255, 261, 269, 283, 289, 299, 316, 317, 318, 325, 325, 367, 386, 388, 402, 407, 410, 438, 464, 464, 474, 489, 489, 506, 539, 541, 546, 708, 719, 760, 787], "ζ = 1/4*": [39, 40, 71, 90, 93, 99, 102, 103, 111, 126, 126, 129, 134, 142, 147, 151, 153, 158, 158, 172, 173, 191, 197, 206, 207, 219, 234, 243, 249, 254, 259, 266, 275, 286, 305, 309, 314, 317, 322, 323, 369, 385, 389, 406, 408, 416, 434, 456, 476, 481, 487, 493, 504, 535, 540, 545, 710, 718, 764, 785], "ζ = 1/2": [71, 71, 72, 72, 99, 99, 107, 107, 121, 121, 123, 123, 132, 132, 148, 148, 164, 164, 174, 174, 178, 178, 201, 201, 235, 235, 235, 235, 236, 236, 265, 265, 272, 272, 302, 302, 314, 314, 324, 324, 377, 377, 397, 397, 422, 422, 437, 437, 482, 482, 498, 498, 515, 515, 543, 543, 715, 715, 775, 775]}, "(0, 0, ζ)": {"ζ = 0": [0, 0, 0, 97, 97, 98, 104, 109, 115, 119, 128, 130, 135, 136, 141, 143, 146, 147, 158, 160, 174, 195, 202, 209, 209, 211, 238, 246, 249, 253, 255, 269, 283, 289, 291, 316, 317, 323, 323, 325, 366, 386, 388, 402, 410, 428, 438, 464, 464, 474, 489, 489, 496, 539, 541, 546, 708, 719, 760, 787], "ζ = 1/4*": [53, 54, 83, 99, 100, 102, 104, 105, 110, 113, 117, 126, 130, 138, 147, 151, 152, 159, 160, 161, 182, 196, 203, 214, 223, 234, 236, 239, 248, 258, 268, 268, 285, 299, 302, 305, 309, 321, 321, 334, 351, 362, 381, 395, 421, 439, 448, 460, 471, 482, 494, 497, 504, 531, 538, 540, 715, 731, 752, 783], "ζ = 1/2": [79, 79, 89, 89, 96, 96, 104, 104, 107, 107, 130, 130, 132, 132, 149, 149, 171, 171, 183, 183, 196, 196, 202, 202, 219, 219, 244, 244, 255, 255, 271, 271, 292, 292, 301, 301, 321, 321, 329, 329, 359, 359, 364, 364, 444, 444, 453, 453, 483, 483, 508, 508, 518, 518, 530, 530, 733, 733, 762, 762]}}, "density_of_states": {"bin_width_cm-1": 40, "percent_of_modes": [0, 2, 15, 8, 11, 8, 9, 9, 6, 4, 3, 5, 8, 4, 0, 0, 0, 0, 5, 2]}, "mean_frequency_cm-1": 300, "mean_frequency_by_element_cm-1": {"Sr": 129, "Zr": 232, "O": 380}, "debye_temperature_of_the_mean_frequency_K": 576, "widest_gap_cm-1": 160, "branch_groups": [{"branches": 56, "range_cm-1": [0, 546], "kinetic_energy_percent": {"O": 57, "Sr": 21, "Zr": 21}}, {"branches": 4, "range_cm-1": [706, 787], "kinetic_energy_percent": {"O": 96}}], "zero_point_energy_meV_per_atom": 55.9, "vibrational_free_energy_meV_per_atom": {"50 K": 56, "100 K": 54, "200 K": 42, "298 K": 23, "600 K": -76, "1000 K": -263}, "vibrational_entropy_J_per_K_mol_atoms": {"50 K": 1.6, "100 K": 6.1, "200 K": 15.4, "298 K": 23.0, "600 K": 38.6, "1000 K": 50.9}, "isochoric_heat_capacity_J_per_K_mol_atoms": {"50 K": 3.8, "100 K": 9.8, "200 K": 17.1, "298 K": 20.4, "600 K": 23.6, "1000 K": 24.4}, "isochoric_specific_heat_at_298_K_J_per_g_K": 0.451, "mean_on_site_force_constant_N_per_m": {"Sr": 106, "Zr": 353, "O": 166}, "rms_displacement_along_one_axis_at_298_K_Å": {"Sr": 0.086, "Zr": 0.058, "O": 0.09}, "rms_displacement_along_one_axis_at_0_K_Å": {"Sr": 0.042, "Zr": 0.032, "O": 0.06}, "rms_displacement_by_axis_at_298_K_Å": {"Sr": {"a": 0.089, "b": 0.086, "c": 0.083}, "Zr": {"a": 0.057, "b": 0.058, "c": 0.058}, "O": {"a": 0.092, "b": 0.09, "c": 0.087}}}, "measured": ["Measured: heat capacity 103.4 J/(mol K), or 20.68 J/(K·mol of atoms) (298 K).", "Measured: heat capacity 103.4 J/(mol K) (298 K).", "Measured: standard entropy 27.5 cal/(mol K) (298 K).", "Measured: standard entropy 120 J/(mol K) (orthorhombic perovskite, powder, 298 K, low-temperature heat capacity calorimetry)."], "ground_state": {"method": "r²SCAN", "program": "dft", "energy_above_hull_meV_per_atom": 0, "magnetic_order": "none"}, "notes_on_the_results": {"notes": ["The optical frequencies at Γ are without the shift of the longitudinal modes, which takes none above the highest.", "The zone's boundary is listed only where a wave doubles the cell. The softest mode there has 53% of its kinetic energy on Sr, 34% on Zr and 13% on O, and moves the atoms mostly along a. Sr moves furthest."]}, "run_times": {"this_property": ["r²SCAN single point, 21 runs (20 atoms, 32 k-points): 13 to 20 s each on 4 vCPUs (AMD EPYC), summing to 6.0 min.", "r²SCAN single point, 60 runs (40 atoms, 16 k-points): 10 to 18 s each on 16 vCPUs (AMD EPYC), summing to 14 min.", "r²SCAN DFPT permittivity and Born charges with their ground state (20 atoms, 36 k-points, further k-points of its own for the field's response): 1.8 min on 4 vCPUs (Intel Xeon).", "phonopy, phonon spectrum and thermal properties from given force constants (20 atoms): 4 s on 4 vCPUs (AMD EPYC).", "phonopy, phonon density of states from given force constants (20 atoms): 2 s on 4 vCPUs (AMD EPYC).", "phonopy, phonon dispersion from given force constants (20 atoms): 2 s on 4 vCPUs (Intel Xeon).", "Together these used 4.3 vCPU-hours."]}}